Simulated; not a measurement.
{"formula": "Cs(NH3)OH", "space_group": "P2_1/c", "property": "surface energy and band edges", "of": {"face": "(0 0 1)", "termination": "H (out of CsH2), with O at 0.68 Å, O at 0.77 Å, H at 1.06 Å, CsH (out of CsH2) at 1.31 Å, H at 1.41 Å, N at 1.75 Å, H at 1.92 Å, 2 H at 2.02 Å, Cs at 2.13 Å, H at 2.49 Å, N at 2.58 Å, N at 2.68 Å, H at 2.76 Å, Cs at 3.13 Å, 2 H at 3.24 Å, H at 3.34 Å, N at 3.50 Å, H at 3.85 Å and CsH2 at 3.95 Å beneath it as cut"}, "method": {"name": "r²SCAN+rVV10 on a slab, with HSE06 for the band edges that are marked so", "program": "dft", "known_error": "In our tests on ten faces, ionisation energies were on average 0.4 eV off in HSE06 and 0.8 in r²SCAN, and up to 1.1 and 1.7 too low (MgO), and seven faces' affinities 0.3 and 0.4 eV off on average, and up to 0.9 and 1.2; the surface energy is untested."}, "notes": ["The band edges are the crystal's own, and leave out the face's states in the gap.", "The cut isn't flat, but goes round some atoms.", "The slab is bare and stoichiometric. A learned potential (PET-OMat) chose its cut and starting positions, from which r²SCAN+rVV10 relaxed it, with its middle held. A reconstruction may have been missed.", "The remaining notes are on the crystal's structure and ground state.", "The gap in r²SCAN+rVV10 is typically 20 to 30% too narrow, by our tests."], "caution": "Some of these results are doubtful; see the notes after them.", "values": {"surface_energy_J_per_m2": 0.37, "ionisation_energy_eV": 5.0, "electron_affinity_eV": 0.19, "ionisation_energy_hse06_eV": 5.77, "electron_affinity_hse06_eV": -0.09, "gap_at_face_eV": 2.87, "filled_surface_states_above_valence_top_eV": 0.8, "empty_surface_states_below_conduction_bottom_eV": 1.15, "tensile_surface_stress_averaged_over_directions_N_per_m": -0.1, "outer_atoms_move_out_from_slab_middle_A": {"H": 0.2}}, "structure": {"cell": {"a": 4.357, "b": 18.19, "c": 7.945, "beta": 90.07}, "sites": [["Cs", "4e", 0.241, 0.2162, 0.4367], ["Cs", "4e", 0.247, 0.0639, 0.8338], ["O", "4e", 0.2819, 0.0492, 0.2339], ["O", "4e", 0.2728, 0.6962, 0.7447], ["N", "4e", 0.2193, 0.6553, 0.3897], ["N", "4e", 0.245, 0.5707, 0.0065], ["H", "4e", 0.0532, 0.5624, 0.0789], ["H", "4e", 0.1316, 0.0852, 0.197], ["H", "4e", 0.2508, 0.7064, 0.3354], ["H", "4e", 0.2521, 0.6634, 0.5172], ["H", "4e", 0.256, 0.5269, 0.9254], ["H", "4e", 0.2587, 0.6585, 0.8308], ["H", "4e", 0.3876, 0.6205, 0.3462], ["H", "4e", 0.426, 0.5658, 0.0897]], "relaxed_in": "r²SCAN+rVV10", "starting_structure": "a calculated one from the Materials Project", "slab": {"atoms": 168, "thickness_A": 23.8, "surface_cell": {"a": 4.36, "b": 18.19, "gamma": 90.0}}}, "ground_state": {"method": "r²SCAN+rVV10", "program": "dft", "energy_above_hull_meV_per_atom": 0, "magnetic_order": "none"}, "notes_on_the_results": {"notes": ["The lowest of the face's empty states lies only 1.34 eV under the vacuum level, and so may reach well outside the face.", "The cut breaks 2.5 Cs–O (3.32 Å) bonds per nm², besides 12.6 Cs–N (3.45 to 3.67 Å) and 5.0 Cs–O (3.40 to 3.44 Å) contacts and 10.1 H···O (1.92 to 2.10 Å) and 2.5 H···N (2.12 Å) hydrogen bonds, for the two new faces together.", "Another cut of this face gives 0.31 J/m²."]}, "run_times": {"this_property": ["The learned potential PET-OMat, first guess at the structure, which DFT may not use (56 atoms): 19 s on 4 vCPUs (AMD EPYC).", "The learned potential PET-OMat, screening and relaxations of candidate slabs, 4 runs: from 6.5 min (at most 128 atoms, 1 face) to 38 min (at most 200 atoms, 8 faces) on 16 vCPUs (AMD EPYC), summing to 65 min.", "r²SCAN+rVV10 single point, 19 runs: from 11 s (56 atoms, 6 k-points, cell with vacuum) to 90 s (168 atoms, 10 k-points, cell with vacuum) on 16 vCPUs, summing to 11 min.", "r²SCAN+rVV10 relaxation in a fixed cell, 10 runs (cell with vacuum): from 40 s (112 atoms, 4 k-points, 8 steps) to 83 s (112 atoms, 4 k-points, 14 steps) on 16 vCPUs, summing to 9.8 min.", "r²SCAN+rVV10 single point with band energies, 7 runs: from 7 s (56 atoms, 10 k-points, bands at 1 k-point) to 2.7 min (168 atoms, 10 k-points, bands at 15 k-points, cell with vacuum) on 16 vCPUs, summing to 11 min.", "HSE06 single point with band energies (56 atoms, 10 k-points, bands at 3 k-points): 25 s on 16 vCPUs (Intel Xeon).", "HSE06 single point, 5 runs (cell with vacuum): from 41 s (56 atoms, 6 k-points) to 98 s (112 atoms, 3 k-points) on 16 vCPUs (AMD EPYC), summing to 6.5 min.", "Together these used 28 vCPU-hours.", "These runs were for 5 cuts of its faces together."]}}